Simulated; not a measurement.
{"material": "amorphous SiO₂/largely crystalline HfO₂ with an oxide layer of 75% W and 25% Nb", "family": "dipole layers between amorphous silica and largely crystalline hafnia", "design": {"dopant": "W", "codopant": "Nb", "share": 25}, "added_cations_1e14_per_cm2": {"Nb": 1.81, "W": 5.44}, "method": "Learned potentials made this structure. NEP89 quenched the two films, and PET-MAD relaxed them, and then, with every mass set to 25 u, melted the middle of the stack at 5000 K, held it at 3200 K for 4.5 ps, cooled it to 1400 K in 9 ps and then to 100 K, and relaxed it. r²SCAN at 500 eV (PAW, Γ point, dipole correction) then relaxed it for up to 12 steps, towards 0.12 eV/Å. Atoms tagged 0 stayed where the potentials put them, and those tagged 2 moved as one body. The undoped stacks' and crystalline oxides' values were calculated beforehand in the DFT code, with the same PAW files. A threshold shift is the vacuum step of a blank, which is the same stack with a layer of HfO₂, less this stack's.", "check_against_measurements": "This method missed its check: for six elements, differences between mean shifts were 0.32 V off, where 0.25 was allowed and predicting no change gives 0.44. That supports a large change's direction, and not its size. The other quantities are unchecked. No measured shift was compared for Nb. No measured shift was compared for W.", "limits": "There is no silicon channel, gate metal or fixed charge, and the layer was put at the interface by hand. The potentials have no explicit long-range electrostatics. PET-MAD's energies favour large dipoles more than r²SCAN's do, so it probably exaggerates differences between layers. The slab's free faces can set its gap. The melt's height is fixed by an assumed volume for each oxide, which the added thickness mostly repeats.", "note": "This is one small glass. Its step scatters from glass to glass by 0.6 to 1.2 V, depending on the layer, so only the mean of many is a prediction. A state's shares are as the DFT code divides it among the atoms, and another division would give other shares.", "zero_of_the_shifts": "The blank only adds HfO₂ to HfO₂, which should shift nothing, yet its vacuum step lies 0.26 ± 0.05 V from that of the stack with no layer, for an unknown cause. So the zero of these shifts is unsure by about that much, and those from the blank were mostly more negative than the measured ones. This layer's mean shift is negative from the blank and positive from the stack with no layer, so the calculation doesn't show which way it moves a threshold.", "threshold_shift_of_all_cells_V": {"mean": -0.154, "standard_error": 0.077, "cells": 127, "mean_from_the_stack_with_no_layer": 0.11}, "r2SCAN": {"vacuum_step_hafnia_less_silica_eV": -1.204, "slab_gap_eV": 2.967, "highest_filled_state_shares": {"Si": 0.0, "O": 0.95, "Hf": 0.03, "W": 0.01, "Nb": 0.01}, "lowest_empty_state_shares": {"Si": 0.0, "O": 0.38, "Hf": 0.05, "W": 0.53, "Nb": 0.04}, "threshold_shift_V": -0.818, "largest_force_left_eV_per_angstrom": 0.103, "dopants": {"Nb": {"effective_coordination_number": 4.86, "oxygen_bond_angstrom": 1.929, "share_of_its_oxygens_on_Si": 0.3, "share_of_its_oxygens_on_Hf": 0.2}, "W": {"effective_coordination_number": 4.93, "oxygen_bond_angstrom": 1.845, "share_of_its_oxygens_on_Si": 0.07, "share_of_its_oxygens_on_Hf": 0.66}}, "Si_O_Si_bridges": 44, "oxygens_on_one_Si": 8, "O_O_bonds": 0}, "structure_from_the_learned_potentials": {"cell_angstrom": [10.5, 10.5, 31.0], "elements": "Si O Si O Si O Si Si O O O Si O Si O O O Si O O O O Si O Si O O O O Si O O O O O O Si Si Si Si Si O O O O O Si O O O O O O O O O Si O O O Si Si O O O Si O Si O O Si Si O O Hf Hf O O Hf O Hf O O O O Hf Hf O Hf O Hf O O Hf O O O O O Hf O Hf O O O O Hf O O O O Hf O O Hf O O Hf Hf O O Hf O Hf Hf O Hf O O O Hf O O O Hf O O O O O O Hf Hf O O O O O W O O Nb O W Nb O O O O W W O W O O O O O O O O W O O O", "tags": "0101000011111101111111011001100100101110100001111000001000010100110100101212211221211221122211122111212111112212111122111222121212212212221212221111111111111111111111111111111", "positions_angstrom": [[3.743, 9.258, 7.511], [0.586, 9.024, 14.741], [0.996, 9.025, 6.67], [3.558, 1.472, 11.035], [5.669, 6.847, 7.677], [3.729, 0.395, 7.725], [1.188, 6.043, 6.35], [9.689, 3.949, 6.119], [8.761, 1.616, 12.717], [10.011, 9.861, 12.622], [9.249, 4.268, 12.553], [8.713, 1.383, 9.517], [0.306, 6.449, 12.807], [1.428, 3.792, 10.779], [6.398, 7.084, 9.102], [9.227, 5.891, 14.783], [4.684, 3.876, 11.062], [10.032, 5.231, 13.595], [0.142, 4.488, 10.134], [8.961, 0.138, 10.479], [5.676, 9.79, 16.194], [2.062, 4.998, 11.671], [3.985, 4.706, 6.472], [1.145, 2.324, 11.488], [1.699, 6.566, 11.962], [5.349, 4.508, 5.546], [6.988, 3.467, 7.38], [8.682, 2.744, 10.406], [5.527, 5.479, 12.887], [10.188, 5.199, 8.785], [9.614, 4.097, 7.746], [1.659, 10.266, 10.398], [8.946, 6.193, 9.069], [3.477, 3.138, 6.71], [1.536, 7.599, 10.684], [4.702, 2.614, 8.792], [6.004, 4.476, 11.739], [7.242, 8.311, 12.604], [3.923, 2.812, 10.161], [4.295, 1.884, 7.407], [8.401, 3.008, 11.99], [2.595, 9.152, 6.362], [4.532, 5.652, 7.722], [8.241, 4.316, 5.414], [0.747, 9.041, 8.28], [2.515, 3.445, 9.649], [0.616, 10.245, 13.727], [7.793, 7.487, 11.289], [0.109, 1.077, 14.56], [8.18, 1.117, 6.375], [0.695, 7.567, 6.003], [9.844, 1.242, 8.385], [0.072, 10.287, 6.182], [0.232, 5.026, 5.533], [1.96, 0.248, 12.935], [2.716, 5.594, 5.947], [6.854, 4.629, 6.228], [5.634, 1.477, 6.595], [7.288, 1.22, 8.786], [1.926, 2.451, 16.204], [9.772, 1.103, 6.733], [8.722, 0.136, 12.066], [5.046, 8.304, 7.175], [3.22, 8.6, 8.904], [7.01, 5.11, 10.632], [7.6, 6.485, 10.013], [6.85, 6.189, 6.738], [1.748, 8.848, 9.594], [0.929, 5.877, 7.961], [10.278, 2.436, 5.935], [2.076, 0.93, 11.448], [7.044, 1.832, 7.29], [8.159, 8.094, 13.895], [3.12, 3.045, 23.574], [2.626, 1.416, 17.924], [1.871, 6.537, 25.16], [5.974, 4.792, 25.584], [0.116, 5.148, 18.19], [3.232, 10.186, 21.22], [0.724, 4.788, 25.586], [1.871, 3.039, 25.16], [4.398, 1.316, 21.88], [8.369, 3.039, 23.574], [3.059, 7.313, 17.568], [9.552, 4.769, 21.9], [9.783, 8.287, 24.056], [7.121, 3.04, 25.161], [1.862, 1.326, 21.668], [2.999, 3.017, 21.414], [0.727, 8.288, 25.58], [4.533, 8.291, 24.056], [5.648, 10.041, 23.77], [7.026, 1.393, 21.55], [5.676, 4.814, 20.23], [9.668, 3.008, 16.45], [0.726, 1.29, 25.583], [8.368, 6.543, 23.574], [9.494, 1.202, 21.896], [8.48, 8.821, 16.723], [2.918, 6.399, 21.453], [3.167, 4.793, 25.532], [8.2, 6.502, 21.493], [0.397, 6.536, 23.77], [1.676, 2.998, 19.767], [4.224, 8.349, 21.845], [9.324, 9.826, 20.003], [7.94, 10.067, 21.542], [4.312, 2.667, 17.076], [0.399, 3.04, 23.77], [3.118, 10.039, 23.572], [0.661, 6.902, 16.238], [9.784, 4.788, 24.057], [1.334, 9.878, 20.387], [6.912, 3.199, 19.799], [5.694, 1.539, 19.979], [6.928, 8.186, 21.663], [8.418, 1.293, 25.532], [1.87, 10.038, 25.157], [9.532, 7.849, 15.275], [1.772, 4.687, 21.757], [7.86, 0.87, 15.77], [9.784, 1.29, 24.056], [5.976, 1.29, 25.586], [7.12, 6.54, 25.159], [8.214, 3.066, 21.432], [3.168, 8.29, 25.531], [0.381, 4.669, 20.233], [3.168, 1.292, 25.525], [3.169, 10.186, 17.074], [8.415, 4.791, 25.529], [4.533, 4.791, 24.057], [9.782, 6.634, 20.22], [8.419, 8.29, 25.532], [8.368, 10.041, 23.575], [0.38, 1.337, 20.255], [5.647, 3.04, 23.772], [3.118, 6.54, 23.574], [5.976, 8.293, 25.583], [4.52, 5.085, 15.212], [0.395, 10.039, 23.77], [6.863, 6.596, 19.894], [4.536, 1.29, 24.054], [7.122, 10.04, 25.161], [5.647, 6.542, 23.769], [2.536, 4.869, 17.225], [3.919, 8.91, 19.468], [2.912, 7.042, 12.967], [4.414, 3.229, 19.944], [1.353, 6.398, 17.795], [6.832, 0.696, 18.381], [6.029, 9.968, 20.476], [4.548, 6.814, 13.895], [1.959, 5.989, 19.649], [5.584, 8.11, 20.172], [4.246, 8.716, 17.331], [9.652, 3.002, 20.026], [4.471, 6.539, 20.136], [7.316, 9.9, 12.3], [4.326, 4.793, 21.919], [0.408, 2.687, 15.349], [0.114, 8.431, 20.36], [5.679, 8.024, 12.992], [4.23, 4.431, 16.856], [4.422, 7.733, 15.477], [3.702, 0.863, 19.521], [0.605, 7.977, 18.635], [5.949, 8.358, 18.328], [1.401, 7.778, 21.512], [5.366, 5.099, 18.019], [6.849, 3.244, 12.344], [0.822, 0.94, 18.341], [7.256, 10.238, 16.882], [7.047, 4.811, 21.733], [0.633, 4.146, 14.24], [9.414, 8.355, 21.958]]}, "structure_after_r2SCAN": {"cell_angstrom": [10.5, 10.5, 31.0], "elements": "Si O Si O Si O Si Si O O O Si O Si O O O Si O O O O Si O Si O O O O Si O O O O O O Si Si Si Si Si O O O O O Si O O O O O O O O O Si O O O Si Si O O O Si O Si O O Si Si O O Hf Hf O O Hf O Hf O O O O Hf Hf O Hf O Hf O O Hf O O O O O Hf O Hf O O O O Hf O O O O Hf O O Hf O O Hf Hf O O Hf O Hf Hf O Hf O O O Hf O O O Hf O O O O O O Hf Hf O O O O O W O O Nb O W Nb O O O O W W O W O O O O O O O O W O O O", "tags": "0101000011111101111111011001100100101110100001111000001000010100110100101212211221211221122211122111212111112212111122111222121212212212221212221111111111111111111111111111111", "positions_angstrom": [[3.743, 9.258, 7.511], [0.839, 8.883, 14.614], [0.996, 9.025, 6.67], [3.599, 1.478, 11.007], [5.669, 6.847, 7.677], [3.729, 0.395, 7.725], [1.188, 6.043, 6.35], [9.689, 3.949, 6.119], [8.892, 1.619, 12.738], [10.166, 9.877, 12.592], [9.338, 4.258, 12.538], [8.717, 1.363, 9.521], [0.434, 6.395, 12.946], [1.45, 3.794, 10.771], [6.398, 7.084, 9.102], [9.381, 5.712, 14.873], [4.74, 3.863, 11.064], [10.164, 5.101, 13.644], [0.167, 4.488, 10.123], [8.963, 0.131, 10.499], [6.02, 9.567, 16.111], [2.081, 4.99, 11.671], [3.985, 4.706, 6.472], [1.184, 2.314, 11.463], [1.777, 6.562, 12.001], [5.349, 4.508, 5.546], [6.988, 3.467, 7.38], [8.74, 2.722, 10.404], [5.7, 5.503, 12.786], [10.188, 5.199, 8.785], [9.614, 4.097, 7.746], [1.682, 10.272, 10.377], [8.946, 6.193, 9.069], [3.477, 3.138, 6.71], [1.545, 7.604, 10.725], [4.702, 2.614, 8.792], [6.099, 4.435, 11.684], [7.408, 8.262, 12.642], [3.948, 2.828, 10.162], [4.295, 1.884, 7.407], [8.492, 2.988, 11.99], [2.595, 9.152, 6.362], [4.532, 5.652, 7.722], [8.241, 4.316, 5.414], [0.747, 9.041, 8.28], [2.549, 3.475, 9.647], [0.793, 10.174, 13.701], [7.846, 7.474, 11.266], [0.298, 0.939, 14.632], [8.18, 1.117, 6.375], [0.695, 7.567, 6.003], [9.844, 1.242, 8.385], [0.072, 10.287, 6.182], [0.232, 5.026, 5.533], [2.101, 0.243, 12.901], [2.716, 5.594, 5.947], [6.854, 4.629, 6.228], [5.634, 1.477, 6.595], [7.288, 1.22, 8.786], [2.113, 2.388, 16.256], [9.772, 1.103, 6.733], [8.844, 0.133, 12.101], [5.046, 8.304, 7.175], [3.22, 8.6, 8.904], [7.072, 5.066, 10.556], [7.612, 6.483, 9.998], [6.85, 6.189, 6.738], [1.751, 8.84, 9.603], [0.929, 5.877, 7.961], [10.278, 2.436, 5.935], [2.127, 0.93, 11.422], [7.044, 1.832, 7.29], [8.41, 7.948, 13.85], [3.608, 2.828, 23.48], [3.02, 1.334, 17.891], [2.359, 6.32, 25.067], [6.462, 4.575, 25.491], [0.559, 4.945, 18.102], [3.674, 9.984, 21.139], [1.212, 4.571, 25.493], [2.36, 2.823, 25.067], [4.872, 1.101, 21.784], [8.857, 2.822, 23.481], [3.435, 7.149, 17.51], [10.021, 4.562, 21.808], [10.271, 8.07, 23.963], [7.609, 2.823, 25.067], [2.326, 1.139, 21.596], [3.481, 2.812, 21.319], [1.215, 8.071, 25.487], [5.022, 8.075, 23.962], [6.136, 9.824, 23.677], [7.494, 1.183, 21.456], [6.141, 4.606, 20.108], [9.832, 2.844, 16.515], [1.214, 1.073, 25.49], [8.856, 6.326, 23.48], [9.956, 0.977, 21.8], [8.853, 8.677, 16.651], [3.383, 6.2, 21.354], [3.655, 4.576, 25.439], [8.663, 6.281, 21.409], [0.885, 6.319, 23.677], [2.162, 2.782, 19.648], [4.697, 8.148, 21.75], [9.743, 9.58, 19.905], [8.4, 9.856, 21.465], [4.649, 2.508, 16.866], [0.887, 2.823, 23.677], [3.606, 9.822, 23.479], [1.007, 6.734, 16.161], [10.272, 4.571, 23.964], [1.759, 9.683, 20.347], [7.372, 2.983, 19.712], [6.143, 1.327, 19.894], [7.38, 7.963, 21.589], [8.906, 1.076, 25.438], [2.358, 9.821, 25.064], [9.828, 7.669, 15.199], [2.248, 4.473, 21.652], [8.144, 0.681, 15.605], [10.272, 1.073, 23.963], [6.464, 1.073, 25.492], [7.608, 6.324, 25.066], [8.674, 2.856, 21.34], [3.656, 8.073, 25.437], [0.849, 4.474, 20.137], [3.656, 1.075, 25.432], [3.566, 10.075, 17.048], [8.903, 4.574, 25.435], [5.022, 4.574, 23.964], [10.24, 6.429, 20.143], [8.907, 8.073, 25.439], [8.856, 9.824, 23.482], [0.84, 1.139, 20.186], [6.135, 2.823, 23.678], [3.606, 6.323, 23.48], [6.464, 8.076, 25.49], [4.838, 4.985, 15.084], [0.883, 9.822, 23.677], [7.34, 6.403, 19.786], [5.024, 1.073, 23.961], [7.61, 9.823, 25.068], [6.135, 6.325, 23.676], [2.956, 4.72, 17.149], [4.356, 8.728, 19.393], [3.048, 7.017, 12.929], [4.873, 3.03, 19.818], [1.753, 6.244, 17.704], [7.216, 0.532, 18.257], [6.502, 9.757, 20.382], [4.708, 6.764, 13.848], [2.394, 5.81, 19.555], [6.07, 7.904, 20.076], [4.601, 8.592, 17.315], [10.124, 2.802, 19.947], [4.938, 6.352, 20.034], [7.48, 9.866, 12.422], [4.805, 4.579, 21.805], [0.577, 2.555, 15.416], [0.563, 8.229, 20.29], [5.845, 8.024, 13.047], [4.627, 4.284, 16.719], [4.648, 7.609, 15.451], [4.125, 0.684, 19.45], [1.026, 7.811, 18.549], [6.377, 8.176, 18.242], [1.868, 7.565, 21.427], [5.778, 4.899, 17.902], [6.934, 3.21, 12.317], [1.252, 0.725, 18.286], [7.602, 10.062, 16.761], [7.512, 4.602, 21.624], [0.74, 3.967, 14.226], [9.88, 8.149, 21.877]]}, "run_times": ["melt and quench of 2 cells with the learned potential PET-MAD, 64 runs (175 atoms): 2,221 to 6,387 s each on 4 vCPUs (AMD EPYC, Intel Xeon).", "r²SCAN relaxation, 128 runs (175 atoms): 112 to 1,471 s each on 16 vCPUs (AMD EPYC, Intel Xeon).", "HSE06 single point, 4 runs (175 atoms): 628 to 1,194 s each on 16 vCPUs (AMD EPYC, Intel Xeon)."]}